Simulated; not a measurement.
{"series": "Guests put into the same voids of amorphous W₅₀Si₂₀N₃₀, in which only the guest changes", "guest": "Pd", "host": "amorphous W₅₀Si₂₀N₃₀", "what": "One extra Pd atom, put in turn into each cell's roomiest void and the roomiest that lies 4.5 Å or more from that, and the lowest way that was found out of the place in which it comes to rest. That can be the site of a host atom, which it has pushed away. These are single hops, often uphill or with neighbours moving too, and not a path across the film.", "method": "Plane-wave PAW DFT in our DFT code, in neutral cells at the host's own lattice, with a Gaussian smearing of 0.1 eV and no vibrational terms. r²SCAN relaxed the atoms to about 0.025 eV/Å, and ran climbing-image elastic bands to 0.06, at the one k-point (¼, ¼, ¼) and without the program's default test that a top has only one unstable direction. Its energies are single points with a search for lower electronic states, on a shifted 2×2×2 mesh, with a smooth cutoff centred on 510 eV, and are extrapolated to no smearing. PBEsol and RPBE have the same structures, scaled to the host's volume in that functional, with no relaxation or search of their own, so a very low barrier can come out negative. They start from r²SCAN's state, or for a foreign guest from V to Ni afresh, with a moment on it.", "search": "The learned potential PET-MAD-S 1.6 let the guest fall, up to six times, to any lower state that it found within 2 Å or behind a barrier under 0.3 eV. It then pulled it in up to 16 directions until it rested in a well 2 Å or more away, and relaxed up to six of those paths. r²SCAN ran up to four of the lowest. From r²SCAN's start, another learned potential then made bands to up to 32 points around the guest, and r²SCAN ran up to three of the lowest. Where r²SCAN met a lower start, both searches proposed again from there, for up to six rounds in all. r²SCAN's lowest band from the last start that moves the guest 1.8 Å or more is given, with any that ends in a well preferred.", "definitions": "The solution energy is the cell's with the guest, less the host's and that of an atom of the guest's element. Where the host relaxed to a lower state once the guest was taken out, that state is the reference (host_settled_by_eV). The barrier is the path's top over its start, and the top over the element is the sum of those two. Any settling of the glass along the path counts in its top and end. An element's reference is its crystal, relaxed in each functional: face-centred cubic Pd (μB an atom: 0.4 in r²SCAN, 0.2 in PBEsol, 0.4 in RPBE, though the real metal is no magnet). A rate is (kT/h) exp(−barrier/kT), with that prefactor assumed, for a guest that is already at the start. It ignores the hop back, and so is no rate of diffusion. Neighbours lie within 0.45 Å of the sum of the two covalent radii. Charges and volumes are Bader's, and are null where the program warned of unstable basins at or beside the guest, and for Be, whose charges proved erratic. Moments are Hirshfeld's, and in a host that is otherwise no magnet a small one on the cell alone may be an artefact. atoms_near lists those within 3.6 Å of the guest, by their x, y and z from it in Å. band is at the one k-point, and gives each image's distance of the guest from its start in Å, and its energy in eV. Of the other bands, an unfinished one was usually stopped as too high, so its top is no saddle, and one to no well ends under 0.05 eV below its top. band's_warnings are the program's own codes. estimated_change_at_a_relaxed_volume_eV comes from the pressures and the bulk modulus, and isn't included in any value.", "lab_check": "This missed its check. It rests on three loose measurements of Cu's activation energy, with a mark of 25% on average. The last probably includes the energy of solution, and our mean top over the element is 58% under it. We found no value that we could use for amorphous Ta–N, Ta–Si–N, Ti–Si–N, W–N or a carbide. In 32 scored cases in metallic glasses the same barrier was on average 53% off, and too low in all. So these single hops' barriers and rates shouldn't be taken for those of long-range diffusion. No solution energy was checked.", "known_errors": "Sites differ, so in nitrides and carbides a case's mean solution energy has a standard error of about 0.24 eV (34% of its typical size), and its mean barrier one of 0.23 eV (18%). In other hosts those are 0.16 eV (26%) and 0.18 eV (16%). A missed path leaves a barrier too high, and a missed site leaves a solution energy too high and usually its barrier too low. A settling of the glass that no run exposed counts as binding, and leaves a solution energy too low. The later rounds of the search lowered the first round's top by over 0.1 eV in 161 of 791 voids. In 5% of hops the motion across the top is chiefly the host's, so the barrier of the guest's own step may differ. In 15 cases, a search twice as hard from another seed moved 90 solution energies by a mean of 0.24 eV (31% of their mean size): 22 down and 14 up by over 0.1 eV, and at worst by 2.0. It moved 88 barriers by a mean of 0.29 eV (22% of their mean size): 22 down and 24 up by over 0.1 eV, and at worst by 2.5. It moved those 15 cases' mean barriers by a mean of 0.16 eV (12% of their mean size). Going from the one k-point to the mesh moved 1309 barriers of voids and vacancies by a mean of 0.05 eV (5% of their mean size), and a 3×3×3 mesh then moved 16 voids' barriers by a mean of 0.02 eV (1% of their mean size). VASP's r²SCAN, on the same structures, differed from 23 barriers by a mean of 0.005 eV (0.5% of their mean size). The test of a top's order left 13 voids' barriers unchanged, 12 of them in metallic glasses. Three more, in trial cells of nitrides, gave no comparison, as the repeat found a lower start. No larger cell was tried.", "note": "These cells have only 0.4 to 0.9 N beside each Si, against 2.2 to 3.2 in our W–Si–N glasses with more N. So fast a quench may leave too few Si–N bonds, and the effect on these values is untested.", "the_host": {"cells": "3 periodic cells with no surface, chosen from four or five for a low energy and no strong Bragg peak, though so small a cell can be partly ordered or demixed. Learned potentials quenched them from the melt (NEP89, under 1 GPa, at about 8 and 30 K/ps; PET-MAD-S 1.6 at about 200 K/ps), with springs to keep hot anions from pairing. The learned PET-MAD-S 1.6 annealed each briefly and kept whichever of 340 or more local disturbances, swaps of unlike atoms among them, lowered it, and r²SCAN relaxed it to about zero stress. Such a glass can still settle further, and a deposited film can be more porous, less pure or crystalline.", "atoms_in_a_cell": {"N": 33, "Si": 22, "W": 55}, "in_r²SCAN_without_spin": {"density_g_cm3": 13.04, "one_cell's_rough_bulk_modulus_GPa": 250, "states_at_the_Fermi_level_per_eV_and_atom": 0.35, "mean_Bader_charges_e": {"N": -1.6, "Si": 0.22, "W": 0.87}}}, "over_the_voids": {"solution_energy_eV": {"count": 6, "mean": {"r²SCAN": 0.12, "PBEsol": -0.2, "RPBE": 0.12}, "r²SCAN's_range": [-0.73, 0.82], "r²SCAN's_standard_error": 0.21, "methods'_agreement_beyond_0.05_eV": {"on_each_member's_sign": {"agree": 3, "disagree": 1, "too_close_to_tell": 2}, "on_each_pair's_order": {"agree": 13, "disagree": 1, "too_close_to_tell": 1}}}, "barrier_eV": {"count": 6, "mean": {"r²SCAN": 1.46, "PBEsol": 1.52, "RPBE": 1.37}, "r²SCAN's_range": [0.98, 1.91], "r²SCAN's_standard_error": 0.14, "methods'_agreement_beyond_0.05_eV": {"on_each_member's_sign": {"agree": 6, "disagree": 0}, "on_each_pair's_order": {"agree": 13, "disagree": 1, "too_close_to_tell": 1}}}, "top_over_the_element_eV": {"count": 6, "mean": {"r²SCAN": 1.58, "PBEsol": 1.32, "RPBE": 1.49}, "r²SCAN's_range": [1.1, 1.99], "r²SCAN's_standard_error": 0.15, "methods'_agreement_beyond_0.05_eV": {"on_each_member's_sign": {"agree": 6, "disagree": 0}, "on_each_pair's_order": {"agree": 14, "disagree": 0, "too_close_to_tell": 1}}}}, "voids": [{"cell": 1, "solution_energy_eV": {"r²SCAN": 0.17, "PBEsol": -0.03, "RPBE": 0.17}, "barrier_eV": {"r²SCAN": 1.62, "PBEsol": 1.67, "RPBE": 1.48}, "top_over_the_element_eV": {"r²SCAN": 1.78, "PBEsol": 1.64, "RPBE": 1.65}, "end_over_start_eV": {"r²SCAN": 1.02, "PBEsol": 1.12, "RPBE": 0.9}, "log10_of_the_hop's_rate_per_s": {"100 °C": {"r²SCAN": -8.9, "PBEsol": -9.6, "RPBE": -7.1, "spread": 2.5}, "400 °C": {"r²SCAN": 1.0, "PBEsol": 0.7, "RPBE": 2.1, "spread": 1.4}}, "in_r²SCAN": {"start's_distance_from_the_void_Å": 0.3, "at_the_start": {"neighbours": {"Si": {"count": 3, "shortest_Å": 2.37, "mean_Å": 2.5}, "W": {"count": 8, "shortest_Å": 2.55, "mean_Å": 2.94}}, "charge_e": -0.7, "volume_Å³": 15.8, "moment_μB": 0.0, "atoms_near": "Si 0.07 1.95 1.35; Si -2.42 0.29 0.63; W -1.76 0.06 -1.85; Si 0.88 1.16 -2.16; N 0.78 -1.15 2.25; W 2.39 1.17 -0.14; W 1.26 -2.29 0.64; N 2.65 -0.81 0.16; W -1.61 -2.28 0.26; N 0.02 -2.87 -0.87; W -1.09 -0.44 2.84; W 1.69 0.52 2.66; W -0.04 -1.86 -2.60; W 2.47 -1.33 -1.85; W 0.27 3.40 -0.77"}, "host_atoms_displaced_over_1_Å_at_the_start": {}, "rise_in_the_cell's_pressure_on_insertion_GPa": 2.31, "estimated_change_at_a_relaxed_volume_eV": {"solution_energy": -0.08, "barrier": -0.1}, "at_the_top": {"neighbours": {"Si": {"count": 3, "shortest_Å": 2.28, "mean_Å": 2.49}, "W": {"count": 5, "shortest_Å": 2.56, "mean_Å": 2.66}}, "charge_e": -1.19, "volume_Å³": 17.9, "moment_μB": 0.0, "atoms_near": "Si 0.91 -1.46 -1.50; Si 0.18 -0.01 2.31; W 2.33 -0.80 0.71; W -2.30 1.20 0.58; W -1.68 -1.87 -0.97; W 0.33 2.57 -0.73; W -1.34 0.35 -2.33; Si 1.93 1.14 -1.77; Si -2.33 -1.52 1.42; N -1.02 2.84 0.90; N -1.25 2.37 -1.99; W 2.13 1.41 2.47"}, "moving_most_across_the_top": "the guest", "at_the_end": {"neighbours": {"Si": {"count": 3, "shortest_Å": 2.31, "mean_Å": 2.39}, "W": {"count": 6, "shortest_Å": 2.67, "mean_Å": 2.83}}, "charge_e": -0.99, "volume_Å³": 17.3, "moment_μB": 0.0}, "jump_Å": 2.39, "neighbours_left_behind": 7, "other_atoms_that_moved_over_1_Å": ["W 2.0", "Si 1.1"], "band": [[0.0, 0.0], [0.3, 0.34], [0.9, 0.75], [1.2, 0.72], [1.4, 0.8], [1.7, 1.32], [2.1, 1.5], [2.4, 1.41], [2.4, 1.45], [2.4, 1.19], [2.4, 1.1]], "other_bands'_tops_eV": ["2.00", "2.07 (unfinished)", "2.49 (unfinished)"], "proposed_paths_that_gave_no_band": 2, "moved_with_spin": false, "rise_in_the_cell's_pressure_from_start_to_top_GPa": 1.01}}, {"cell": 1, "took_the_site_of_a_host_atom": "Si", "doubts": ["Some of these results are doubtful; see the notes after them."], "solution_energy_eV": {"r²SCAN": 0.82, "PBEsol": 0.6, "RPBE": 0.85}, "barrier_eV": {"PBEsol": 1.41, "RPBE": 1.19}, "top_over_the_element_eV": {"r²SCAN": 1.99, "PBEsol": 2.0, "RPBE": 2.04}, "end_over_start_eV": {"r²SCAN": 0.83, "PBEsol": 0.95, "RPBE": 0.86}, "log10_of_the_hop's_rate_per_s": {"100 °C": {"r²SCAN": -3.0, "PBEsol": -6.1, "RPBE": -3.1, "spread": 3.1}, "400 °C": {"r²SCAN": 4.3, "PBEsol": 2.6, "RPBE": 4.3, "spread": 1.7}}, "in_r²SCAN": {"start's_distance_from_the_void_Å": 1.9, "at_the_start": {"neighbours": {"N": {"count": 1, "shortest_Å": 2.2, "mean_Å": 2.2}, "Si": {"count": 1, "shortest_Å": 2.52, "mean_Å": 2.52}, "W": {"count": 7, "shortest_Å": 2.53, "mean_Å": 2.83}}, "charge_e": -0.42, "volume_Å³": 16.8, "moment_μB": 0.0}, "host_atoms_displaced_over_1_Å_at_the_start": {"N": 1, "Si": 2}, "rise_in_the_cell's_pressure_on_insertion_GPa": 1.98, "estimated_change_at_a_relaxed_volume_eV": {"solution_energy": -0.06, "barrier": -0.06}, "at_the_top": {"neighbours": {"N": {"count": 2, "shortest_Å": 2.28, "mean_Å": 2.36}, "Si": {"count": 2, "shortest_Å": 2.5, "mean_Å": 2.5}, "W": {"count": 4, "shortest_Å": 2.48, "mean_Å": 2.71}}, "charge_e": -0.14, "volume_Å³": 15.6, "moment_μB": 0.0, "atoms_near": "N 0.39 1.87 -1.25; N -2.02 -0.73 1.17; W -0.43 -2.06 1.32; Si -0.92 2.33 -0.07; Si 0.64 0.41 2.38; W -0.34 0.42 -2.57; N 2.61 0.29 0.07; N 1.48 -2.14 0.41; N -2.03 -0.33 -1.69; W 1.67 2.00 0.59; W -2.98 0.78 0.05; N -0.98 0.84 3.14; Si -2.16 1.76 2.16; W 3.13 -1.48 -0.65"}, "moving_most_across_the_top": "N, 2.6 Å from the guest", "at_the_end": {"neighbours": {"N": {"count": 3, "shortest_Å": 2.3, "mean_Å": 2.39}, "Si": {"count": 2, "shortest_Å": 2.46, "mean_Å": 2.48}, "W": {"count": 4, "shortest_Å": 2.48, "mean_Å": 2.71}}, "charge_e": -0.14, "volume_Å³": 15.4, "moment_μB": 0.0}, "jump_Å": 2.08, "neighbours_left_behind": 7, "other_atoms_that_moved_over_1_Å": [], "band": [[0.0, 0.0], [0.0, 0.03], [0.3, 0.1], [0.8, 0.27], [1.4, 0.59], [1.7, 0.77], [1.9, 0.95], [2.0, 1.17], [2.0, 1.19], [2.1, 1.05], [2.1, 0.88]], "band's_warnings": ["neb_end_point"], "other_bands'_tops_eV": ["1.76", "2.91 (unfinished)", "3.05 (unfinished)", "3.06 (unfinished)"], "moved_with_spin": false, "rise_in_the_cell's_pressure_from_start_to_top_GPa": 0.72}, "notes_on_the_results": {"doubts": ["The motion across the top is chiefly that of other atoms, so the barrier of the hopping atom's own step may differ."]}}, {"cell": 2, "solution_energy_eV": {"r²SCAN": -0.73, "PBEsol": -1.0, "RPBE": -0.66}, "barrier_eV": {"r²SCAN": 1.91, "PBEsol": 2.07, "RPBE": 1.74}, "top_over_the_element_eV": {"PBEsol": 1.07, "RPBE": 1.09}, "end_over_start_eV": {"r²SCAN": 0.82, "PBEsol": 0.92, "RPBE": 0.72}, "log10_of_the_hop's_rate_per_s": {"100 °C": {"r²SCAN": -13.0, "PBEsol": -15.1, "RPBE": -10.7, "spread": 4.4}, "400 °C": {"r²SCAN": -1.2, "PBEsol": -2.3, "RPBE": 0.1, "spread": 2.4}}, "in_r²SCAN": {"start's_distance_from_the_void_Å": 1.1, "at_the_start": {"neighbours": {"Si": {"count": 3, "shortest_Å": 2.37, "mean_Å": 2.49}, "W": {"count": 9, "shortest_Å": 2.68, "mean_Å": 3.1}}, "charge_e": -0.67, "volume_Å³": 17.6, "moment_μB": 0.0}, "host_atoms_displaced_over_1_Å_at_the_start": {}, "rise_in_the_cell's_pressure_on_insertion_GPa": 0.71, "estimated_change_at_a_relaxed_volume_eV": {"solution_energy": -0.01, "barrier": -0.14}, "at_the_top": {"neighbours": {"Si": {"count": 3, "shortest_Å": 2.24, "mean_Å": 2.46}, "W": {"count": 6, "shortest_Å": 2.53, "mean_Å": 2.92}}, "charge_e": -0.88, "volume_Å³": 19.5, "moment_μB": 0.0, "atoms_near": "Si 1.99 0.01 1.04; Si -1.24 1.83 -0.48; W -0.45 -2.09 -1.36; W -1.52 -2.10 1.11; Si -2.41 0.91 1.29; W -0.14 2.40 1.68; W 1.55 -2.48 0.57; N -1.93 -0.48 2.22; W -2.79 -0.08 -1.13; W 2.37 2.17 0.11; N 1.60 -2.34 -1.57"}, "moving_most_across_the_top": "Si, 2.2 Å from the guest", "at_the_end": {"neighbours": {"Si": {"count": 2, "shortest_Å": 2.28, "mean_Å": 2.3}, "W": {"count": 6, "shortest_Å": 2.67, "mean_Å": 2.82}}, "charge_e": -0.91, "volume_Å³": 18.3, "moment_μB": 0.0}, "jump_Å": 2.68, "neighbours_left_behind": 8, "other_atoms_that_moved_over_1_Å": ["Si 2.1", "Si 1.7"], "band": [[0.0, 0.0], [0.2, 0.11], [0.6, 0.56], [1.2, 1.27], [1.7, 1.63], [2.0, 1.9], [2.3, 1.45], [2.5, 0.91], [2.7, 0.77]], "other_bands'_tops_eV": ["1.90", "1.97", "2.08 (unfinished)", "2.08 (unfinished)", "2.27 (unfinished)"], "moved_with_spin": false, "rise_in_the_cell's_pressure_from_start_to_top_GPa": 2.14}}, {"cell": 2, "took_the_site_of_a_host_atom": "N", "solution_energy_eV": {"r²SCAN": 0.12, "PBEsol": -0.74, "RPBE": 0.07}, "barrier_eV": {"r²SCAN": 0.98, "PBEsol": 0.93, "RPBE": 0.81}, "top_over_the_element_eV": {"r²SCAN": 1.1, "PBEsol": 0.19, "RPBE": 0.88}, "end_over_start_eV": {"r²SCAN": 0.89, "PBEsol": 0.79, "RPBE": 0.84}, "log10_of_the_hop's_rate_per_s": {"100 °C": {"r²SCAN": -0.4, "PBEsol": 0.4, "RPBE": 2.0, "spread": 2.4}, "400 °C": {"r²SCAN": 5.8, "PBEsol": 6.2, "RPBE": 7.1, "spread": 1.3}}, "in_r²SCAN": {"start's_distance_from_the_void_Å": 2.6, "at_the_start": {"neighbours": {"W": {"count": 9, "shortest_Å": 2.49, "mean_Å": 2.84}}, "charge_e": -0.74, "volume_Å³": 18.0, "moment_μB": 0.0, "atoms_near": "W 0.87 1.24 -1.98; N -0.72 -1.55 1.90; W 0.18 0.15 2.63; W 2.53 -0.06 0.83; N -2.17 -1.50 -0.65; W -2.37 -0.55 1.31; W 1.90 -1.11 -1.70; W -0.95 -1.44 -2.28; W -1.69 2.23 0.60; W 1.03 -2.45 1.69; N -3.07 0.93 0.14; W 1.15 3.02 0.80; N 2.87 1.92 0.80; N 1.55 3.00 -1.16; Si -1.34 0.84 -3.22"}, "host_atoms_displaced_over_1_Å_at_the_start": {"N": 5, "Si": 2, "W": 2}, "rise_in_the_cell's_pressure_on_insertion_GPa": 1.25, "estimated_change_at_a_relaxed_volume_eV": {"solution_energy": -0.03, "barrier": -0.01}, "at_the_top": {"neighbours": {"N": {"count": 1, "shortest_Å": 2.5, "mean_Å": 2.5}, "Si": {"count": 1, "shortest_Å": 2.4, "mean_Å": 2.4}, "W": {"count": 7, "shortest_Å": 2.57, "mean_Å": 2.86}}, "charge_e": -0.52, "volume_Å³": 16.7, "moment_μB": 0.0, "atoms_near": "Si 2.16 -1.00 0.34; N -0.92 0.38 2.29; W 1.73 0.81 -1.72; W -1.29 0.39 -2.20; W 0.82 -0.59 2.42; N -2.53 0.64 -0.56; N -0.42 -2.11 1.86; W 0.06 2.83 -0.51; W 2.08 1.79 0.89; N -2.05 -2.28 -0.29; W -1.21 -2.17 -2.02; W -2.62 1.30 1.54; Si 0.81 -1.02 -3.15; W 0.70 -3.34 0.75; W -0.11 2.22 2.74"}, "moving_most_across_the_top": "the guest", "at_the_end": {"neighbours": {"Si": {"count": 1, "shortest_Å": 2.38, "mean_Å": 2.38}, "W": {"count": 6, "shortest_Å": 2.51, "mean_Å": 2.8}}, "charge_e": -0.49, "volume_Å³": 16.6, "moment_μB": 0.0}, "jump_Å": 2.57, "neighbours_left_behind": 5, "other_atoms_that_moved_over_1_Å": ["W 1.3"], "band": [[0.0, 0.0], [0.2, 0.17], [0.6, 0.62], [1.0, 0.95], [1.4, 1.09], [2.0], [2.6, 1.01], [2.6, 0.95]], "other_bands'_tops_eV": ["1.18", "1.23", "1.23", "1.23", "1.23"], "moved_with_spin": false, "rise_in_the_cell's_pressure_from_start_to_top_GPa": 0.26}}, {"cell": 3, "took_the_site_of_a_host_atom": "Si", "doubts": ["Some of these results are doubtful; see the notes after them."], "solution_energy_eV": {"r²SCAN": -0.02, "PBEsol": -0.14, "RPBE": -0.09}, "barrier_eV": {"r²SCAN": 1.6, "PBEsol": 1.58, "RPBE": 1.57}, "top_over_the_element_eV": {"r²SCAN": 1.58, "PBEsol": 1.44, "RPBE": 1.49}, "end_over_start_eV": {"r²SCAN": 0.04, "PBEsol": 0.04, "RPBE": 0.1}, "log10_of_the_hop's_rate_per_s": {"100 °C": {"r²SCAN": -8.7, "PBEsol": -8.4, "RPBE": -8.4, "spread": 0.3}, "400 °C": {"r²SCAN": 1.2, "PBEsol": 1.3, "RPBE": 1.4, "spread": 0.2}}, "in_r²SCAN": {"start's_distance_from_the_void_Å": 2.0, "at_the_start": {"neighbours": {"Si": {"count": 2, "shortest_Å": 2.46, "mean_Å": 2.65}, "W": {"count": 9, "shortest_Å": 2.69, "mean_Å": 2.98}}, "charge_e": -0.71, "volume_Å³": 17.7, "moment_μB": 0.0, "atoms_near": "Si 2.22 1.06 -0.13; W -0.59 -0.77 -2.51; W -1.95 1.67 -1.01; W -0.99 1.59 2.08; W -1.25 -2.55 -0.05; Si -2.75 -0.56 0.46; W -1.09 -1.24 2.37; N 2.60 0.07 1.33; W 1.22 0.00 2.72; Si 0.86 -2.65 1.31; W 2.24 -0.56 -2.11; N 0.96 2.02 2.37; N -0.90 1.34 -2.84; W 1.02 1.99 -2.46; W 1.10 -3.02 -1.21; N -2.34 2.53 0.92"}, "host_atoms_displaced_over_1_Å_at_the_start": {"N": 5, "Si": 1}, "rise_in_the_cell's_pressure_on_insertion_GPa": 2.53, "estimated_change_at_a_relaxed_volume_eV": {"solution_energy": -0.13, "barrier": -0.08}, "at_the_top": {"neighbours": {"N": {"count": 1, "shortest_Å": 2.06, "mean_Å": 2.06}, "Si": {"count": 2, "shortest_Å": 2.21, "mean_Å": 2.29}, "W": {"count": 6, "shortest_Å": 2.65, "mean_Å": 2.8}}, "charge_e": -0.9, "volume_Å³": 17.2, "moment_μB": 0.0, "atoms_near": "N 1.23 1.05 1.27; Si -1.32 1.63 -0.69; Si -0.25 -2.19 0.86; W 2.20 -1.48 0.07; W -0.13 -2.02 -1.85; W -0.07 1.13 2.54; W 1.08 0.41 -2.55; W -2.43 -1.44 -0.44; W -2.28 -0.18 1.93; N 1.90 -1.35 -1.96; N -0.34 -0.73 -3.37; W -2.00 0.39 -2.86; Si 2.89 1.27 1.66"}, "moving_most_across_the_top": "Si, 2.2 Å from the guest", "at_the_end": {"neighbours": {"N": {"count": 1, "shortest_Å": 2.12, "mean_Å": 2.12}, "Si": {"count": 2, "shortest_Å": 2.38, "mean_Å": 2.56}, "W": {"count": 5, "shortest_Å": 2.67, "mean_Å": 2.9}}, "charge_e": -0.37, "volume_Å³": 17.0, "moment_μB": 0.0}, "jump_Å": 2.07, "neighbours_left_behind": 7, "other_atoms_that_moved_over_1_Å": ["Si 2.8"], "band": [[0.0, 0.0], [0.3, 0.69], [0.7, 1.41], [1.1, 1.56], [1.5, 1.56], [1.7, 1.66], [1.7, 1.27], [1.5, 1.49], [1.6, 1.39], [1.8, 0.2], [2.1, 0.01]], "other_bands'_tops_eV": ["1.87", "3.27", "3.21 (unfinished)", "4.66 (unfinished)"], "moved_with_spin": false, "rise_in_the_cell's_pressure_from_start_to_top_GPa": 0.76}, "notes_on_the_results": {"doubts": ["The motion across the top is chiefly that of other atoms, so the barrier of the hopping atom's own step may differ."]}}, {"cell": 3, "solution_energy_eV": {"r²SCAN": 0.37, "PBEsol": 0.1, "RPBE": 0.35}, "barrier_eV": {"r²SCAN": 1.45, "PBEsol": 1.5, "RPBE": 1.44}, "top_over_the_element_eV": {"r²SCAN": 1.83, "PBEsol": 1.6, "RPBE": 1.79}, "end_over_start_eV": {"r²SCAN": 1.12, "PBEsol": 1.1, "RPBE": 1.1}, "log10_of_the_hop's_rate_per_s": {"100 °C": {"r²SCAN": -6.7, "PBEsol": -7.3, "RPBE": -6.5, "spread": 0.8}, "400 °C": {"r²SCAN": 2.3, "PBEsol": 1.9, "RPBE": 2.4, "spread": 0.5}}, "in_r²SCAN": {"start's_distance_from_the_void_Å": 0.4, "at_the_start": {"neighbours": {"N": {"count": 1, "shortest_Å": 2.2, "mean_Å": 2.2}, "Si": {"count": 2, "shortest_Å": 2.35, "mean_Å": 2.39}, "W": {"count": 7, "shortest_Å": 2.53, "mean_Å": 2.74}}, "charge_e": -0.84, "volume_Å³": 15.8, "moment_μB": 0.0, "atoms_near": "N 0.30 -2.10 -0.61; Si 1.97 0.38 1.23; Si -2.01 -1.05 0.90; W -1.79 1.74 -0.36; W 0.59 -2.11 1.53; W -0.43 -1.29 -2.37; W 0.76 1.04 -2.43; N -0.43 2.40 1.30; W 2.25 -1.42 -0.77; W 0.86 2.71 -0.24; W -1.50 0.97 2.31"}, "host_atoms_displaced_over_1_Å_at_the_start": {"N": 1}, "rise_in_the_cell's_pressure_on_insertion_GPa": 2.67, "estimated_change_at_a_relaxed_volume_eV": {"solution_energy": -0.15, "barrier": -0.02}, "at_the_top": {"neighbours": {"N": {"count": 1, "shortest_Å": 2.45, "mean_Å": 2.45}, "Si": {"count": 2, "shortest_Å": 2.2, "mean_Å": 2.53}, "W": {"count": 9, "shortest_Å": 2.48, "mean_Å": 2.95}}, "charge_e": -0.65, "volume_Å³": 15.8, "moment_μB": 0.0}, "moving_most_across_the_top": "the guest", "at_the_end": {"neighbours": {"Si": {"count": 1, "shortest_Å": 2.19, "mean_Å": 2.19}, "W": {"count": 9, "shortest_Å": 2.56, "mean_Å": 2.81}}, "charge_e": -1.02, "volume_Å³": 16.7, "moment_μB": 0.0}, "jump_Å": 2.23, "neighbours_left_behind": 6, "other_atoms_that_moved_over_1_Å": ["Si 1.7"], "band": [[0.0, 0.0], [0.1, 0.07], [0.2, 0.36], [0.3, 0.97], [0.6, 1.26], [1.0, 1.39], [1.4, 1.51], [1.9, 1.31], [2.2, 1.16]], "other_bands'_tops_eV": ["1.51", "2.46", "2.52", "3.05 (unfinished)", "3.76 (unfinished)"], "moved_with_spin": false, "rise_in_the_cell's_pressure_from_start_to_top_GPa": 0.19}}], "run_times": ["a search for paths on the learned potential PET-MAD-S 1.6 (111 atoms): 5,556 s on 16 vCPUs (Intel Xeon).", "r²SCAN relaxations and elastic bands in our DFT code, for a guest in a void, 14 runs (111 atoms): 39 to 127 s each on one H100.", "searches for saddles and their ends with a learned potential, and not DFT, 6 runs (111 atoms): 36 to 67 s each on one shared H100.", "searches for lower electronic states, and single points in r²SCAN, PBEsol and RPBE, in our DFT code, 6 runs (111 atoms): 85 to 107 s each on one H100.", "a search for paths on the learned potential PET-MAD-S 1.6, 2 runs (111 atoms): 909 to 1,099 s each on 4 vCPUs (Intel Xeon).", "r²SCAN relaxation of an element's crystal in our DFT code (1 atoms): 9 s on 8 vCPUs (AMD EPYC).", "PBEsol relaxation of an element's crystal in our DFT code (1 atoms): 9 s on 8 vCPUs (AMD EPYC).", "RPBE relaxation of an element's crystal in our DFT code (1 atoms): 8 s on 8 vCPUs (AMD EPYC).", "searches for lower electronic states, and single points in r²SCAN, PBEsol and RPBE, in our DFT code, 3 runs (110 atoms): 29 to 40 s each on one H200."]}